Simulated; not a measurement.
{"formula": "CaMnBr4", "space_group": "C2/m", "property": "effective masses", "method": {"name": "r²SCAN+U+rVV10 without spin–orbit coupling or phonons, as the bare bands' conductivity masses, averaged over each edge's carriers at 300 K", "program": "The DFT code and BoltzTraP2 26.3.1"}, "notes": ["The layers lie in the bc plane.", "A carrier's mass is the harmonic mean over directions.", "The distance to the next band is the least at one k-point, among the states within 0.1 eV of the edge.", "The moments are held in their order, which a real crystal may have lost at 300 K. Another order, even of nearly the same energy, can halve or double a heavy mass.", "Values are capped at 50 mₑ. A heavier mass is only rough, and the interpolation's noise can make it far too light.", "These masses can depend strongly on the U, and with the same U two codes differed by a quarter in one of our tests. Real carriers in such a crystal may hop as small polarons, which are left out.", "The remaining notes are on the crystal's structure and ground state.", "In our tests on five chlorides and bromides, the gap in r²SCAN with a U was up to 1.5 eV too narrow.", "r²SCAN+U+rVV10 can choose the wrong magnetic order, or give one to a crystal that really has none."], "caution": "Some of these results are doubtful; see the notes after them.", "structure": {"cell": {"a": 14.383, "b": 4.029, "c": 7.002, "beta": 119.35}, "sites": [["Ca", "2a", 0, 0, 0], ["Mn", "2d", 0, 0.5, 0.5], ["Br", "4i", 0.1219, 0, 0.4722], ["Br", "4i", 0.3758, 0, 0.0606]], "relaxed_in": "r²SCAN+U+rVV10 (U = 1.7 eV on Mn)", "starting_structure": "a calculated one from the Alexandria database"}, "values": {"electron_mass_mₑ": 1.9, "electron_masses_by_direction_mₑ": {"along b": 0.65, "at 11° from c": "over 50", "at 11° from the normal to the bc plane": "over 50"}, "electron_mass_within_layers_mₑ": 1.3, "electron_density_of_states_mass_mₑ": 5.4, "effective_density_of_conduction_states_at_300_K_per_cm3": 3.1e+20, "distance_to_the_next_conduction_band_of_its_spin_eV": 0.3, "hole_mass_mₑ": 3.2, "hole_masses_by_direction_mₑ": {"along b": 1.3, "at 29° from the normal to the bc plane": 5.6, "at 13° from [10−1]": "over 50"}, "hole_mass_within_layers_mₑ": 2.5, "hole_density_of_states_mass_mₑ": 9.5, "effective_density_of_valence_states_at_300_K_per_cm3": 7.4e+20, "distance_to_the_next_valence_band_of_its_spin_eV": 0.01}, "ground_state": {"method": "r²SCAN+U+rVV10", "program": "dft", "energy_above_hull_meV_per_atom": 15, "magnetic_order": "antiferromagnetic"}, "notes_on_the_results": {"notes": ["Electrons: 0.65 mₑ along b, 140 at 11° from c and 550 at 11° from the normal to the bc plane, with a harmonic mean of 1.94. Within the layers the mass runs from 0.65 mₑ along b to 140 along c, with a harmonic mean of 1.29, or 1.28 with the heavier counted as 50. Their density-of-states mass, with all bands and valleys, is 5.38 mₑ. At the edge's own wavevector, the next band of its spin lies 0.49 eV higher. Among the states within 0.1 eV of the edge, that vertical distance falls to about 0.30 eV.", "Holes: 1.32 mₑ along b, 5.62 at 29° from the normal to the bc plane and 220 at 13° from [10−1], with a harmonic mean of 3.19. Within the layers the mass runs from 1.32 mₑ along b to 22.3 along c, with a harmonic mean of 2.50. Their density-of-states mass, with all bands and valleys, is 9.50 mₑ. At the edge's own wavevector, the next band of its spin lies 0.07 eV lower. Among the states within 0.1 eV of the edge, that vertical distance falls to about 0.01 eV.", "The magnetic cell is twice as large as the crystal's primitive cell. That folds the bands, so the next band can be the same one, brought from another wavevector."], "on_the_method": {"known_error": "We have no test on magnets or on bands as narrow as its holes', whose masses depend strongly on the functional and the U, and whose real carriers often hop as small polarons."}}, "run_times": {"this_property": ["r²SCAN+U+rVV10 single point with band energies, 6 runs (12 atoms, 135 k-points, spin-polarised): from 11 s (bands at 1 k-point) to 44 s (bands at 320 k-points) on 16 vCPUs, summing to 2.9 min.", "BoltzTraP2, band interpolation and Boltzmann transport (12 atoms, 12 bands, 562 irreducible k-points): 5 s on 4 vCPUs (AMD EPYC).", "Together these used 47 vCPU-minutes."]}}